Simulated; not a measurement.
{"formula": "KZr2(PO4)3", "space_group": "R-3c", "property": "band gap", "method": {"name": "HSE06, without phonons or spin–orbit coupling, but for the values that name the coupling", "program": "dft"}, "notes": ["HSE06's band edges were sought on its k-mesh, at points where the ground state's bands lie at or near their edges, and where its own levels pointed to a narrower gap. So a place that symmetry doesn't fix is usually taken from those bands, and is only rough.", "Coordinates of k are in the reciprocal axes of the conventional cell."], "structure": {"cell": {"a": 8.78, "c": 23.976}, "sites": [["K", "6b", 0, 0, 0], ["Zr", "12c", 0, 0, 0.1492], ["P", "18e", 0.2872, 0, 0.25], ["O", "36f", 0.0256, 0.1987, 0.9045], ["O", "36f", 0.0413, 0.2098, 0.1988]], "relaxed_in": "r²SCAN", "starting_structure": "a measured one from the Crystallography Open Database"}, "values": {"band_gap_eV": 6.29, "gap_type": "indirect", "valence_top_at": "Γ", "conduction_bottom_at": "near k = (0, 0, 0.78)", "least_direct_gap_eV": 6.32, "least_direct_gap_at": "near k = (0, 0, 0.78)", "band_gap_with_spin_orbit_eV": 6.28}, "ground_state": {"method": "r²SCAN", "program": "dft", "energy_above_hull_meV_per_atom": 0, "band_gap_eV": 5.09, "magnetic_order": "none"}, "notes_on_the_results": {"notes": ["At their nearest, the two edges' k-points lie 0.20 Å⁻¹ apart.", "The gap with spin–orbit coupling is HSE06's, less the 0.01 eV that the coupling takes from the gap in r²SCAN on this structure."], "on_the_method": {"known_error": "In our tests on 19 crystals other than halides to which it gave over 6 eV, HSE06 missed the measured gap, mostly an edge of absorption, by 0.65 eV on average, and was usually too narrow."}}, "run_times": {"this_property": ["HSE06 single point with band energies (36 atoms, 16 k-points, bands at 4 k-points): 44 s on 16 vCPUs (AMD EPYC).", "r²SCAN+SOC single point with band energies (36 atoms, 25 k-points, with a search for the band edges over many further k-points): 27 s on 16 vCPUs (AMD EPYC).", "Together these used 19 vCPU-minutes.", "Of these, the runs added for a study of the band edges with spin–orbit coupling (methods run: r²SCAN+SOC) used 7.2 vCPU-minutes.", "A calculation may also rest on runs that weren't added for it."]}}